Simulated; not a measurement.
{"formula": "Sr2MgAs2", "space_group": "Cmc2_1", "property": "quasiparticle band gap", "method": {"name": "G₀W₀ from r²SCAN, without phonons or spin–orbit coupling, but for the values that name the coupling", "program": "dft", "known_error": "In our tests on 44 semiconductors without heavy atoms, none an oxide, G₀W₀ from r²SCAN missed the measured band gap by 0.15 eV on average, and was more often too wide."}, "notes": ["For the gap with spin–orbit coupling, each band edge is moved as the coupling moves it in r²SCAN.", "The DFT code gives the quasiparticle levels, and our own scripts extrapolate them in plane waves and k-points and interpolate them onto a denser mesh of k-points.", "Coordinates of k are in the reciprocal axes of the conventional cell."], "values": {"band_gap_eV": 2.26, "gap_type": "direct", "valence_top_at": "Γ", "conduction_bottom_at": "Γ", "least_direct_gap_eV": 2.26, "numerical_error_eV": 0.06, "quasiparticle_weight_at_valence_top": 0.76, "quasiparticle_weight_at_conduction_bottom": 0.79, "gap_between_the_same_states_in_r²SCAN_eV": 1.73, "gap_between_the_same_states_with_bare_exchange_eV": 6.8, "band_gap_with_spin_orbit_eV": 2.2, "least_direct_gap_with_spin_orbit_eV": 2.2}, "structure": {"cell": {"a": 4.438, "b": 16.758, "c": 7.66}, "sites": [["Sr", "4a", 0, 0.0366, 0], ["Sr", "4a", 0, 0.2037, 0.3339], ["Mg", "4a", 0, 0.405, 0.1493], ["As", "4a", 0, 0.1713, 0.7329], ["As", "4a", 0, 0.44, 0.7966]], "relaxed_in": "r²SCAN+rVV10", "starting_structure": "a calculated one, made by putting other elements into a structure from the Materials Project or the Crystallography Open Database and relaxing it with the learned potential PET-OMat"}, "ground_state": {"method": "r²SCAN+rVV10", "program": "dft", "energy_above_hull_meV_per_atom": 0, "band_gap_eV": 1.56, "magnetic_order": "none"}, "notes_on_the_results": {"notes": ["G₀W₀ starts from r²SCAN without rVV10, whose gap on this structure is 1.59 eV.", "In r²SCAN+rVV10 the conduction-band bottom lies elsewhere, at the zone-boundary point k = (0, 1, 0). G₀W₀ puts the band there 0.09 eV above its own bottom.", "On 32 k-points, with the screening and the empty bands cut off at 100 eV, G₀W₀'s gap is an unconverged 2.12 eV. Extrapolating the mesh, from 12 and 32 points, changes that by +0.02 eV. Extrapolating the basis, by runs with harder PAW files and cutoffs of up to 260 eV on a coarser mesh, and by a remainder that is fitted to higher cutoffs in small cells, changes it by +0.12 eV. The numerical error is about ±0.06 eV, mostly from the basis."]}, "run_times": {"this_property": ["G₀W₀@r²SCAN quasiparticle energies with their ground state, 4 runs (10 atoms): from 17 s (4 k-points, 707 bands, 100 eV screening cutoff) to 1.8 min (4 k-points, 1,431 bands, 165 eV screening cutoff) on 4 vCPUs (Intel Xeon), summing to 4.6 min.", "G₀W₀@r²SCAN quasiparticle energies with their ground state, 2 runs (10 atoms): 50 s (4 k-points, 2,771 bands, 260 eV screening cutoff) and 74 s (32 k-points, 707 bands, 100 eV screening cutoff) on 16 vCPUs.", "r²SCAN+rVV10 single point with band energies, 2 runs (10 atoms, 45 k-points): 10 s (bands at 1 k-point) and 11 s (bands at 5 k-points) on 4 vCPUs (Intel Xeon).", "r²SCAN single point, 2 runs (10 atoms): 8 s (45 k-points) and 20 s (160 k-points) on 4 vCPUs (AMD EPYC).", "r²SCAN single point with band energies, 2 runs (10 atoms, 45 k-points): 11 s (bands at 9 k-points) and 27 s (bands at 62 k-points) on 4 vCPUs (AMD EPYC).", "r²SCAN+SOC single point with band energies (10 atoms, 45 k-points, with a search for the band edges over many further k-points): 12 s on 16 vCPUs (AMD EPYC).", "r²SCAN single point with band energies (10 atoms, 45 k-points, bands at 1 k-point): 22 s on 4 vCPUs (Intel Xeon).", "Together these used 62 vCPU-minutes."]}}